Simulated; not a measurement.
{"formula": "Y2ScCu4Ge4", "space_group": "Immm", "property": "orbital make-up of the electronic states", "method": {"name": "r²SCAN, with Löwdin's projections of the states", "program": "our DFT code", "known_error": "In our tests on 61 crystals, our DFT code and VASP agreed within 0.05 eV on a centre and 1 point on a share nine times in ten, but another choice of orbitals often changes a share by 10 to 60% of itself, and typically moves a centre by 0.1 eV, or by 0.3 for an early metal's d and 0.7 for a metal's p."}, "notes": ["Our DFT code projects the states on free atoms' orbitals, made orthogonal by Löwdin's method, and our own script averages over energy, so counts and shares are approximate.", "A shell's centre is the mean energy of the middle 80% of its filled states, over all its element's atoms, and its marks are the means around their 10% and 90% points. Its count includes its share of the bonds, so a formally empty shell has one too.", "Energies are from the Fermi level, and states are counted down to −12 eV, or −17 for Y 4d, Sc 3d, Ge 4s and Ge 4p. A shell may have gaps between its marks, so its centre is a mean and needn't be a level. Weight in a distant band can pull a mark far out, and the centre too.", "Densities of states are of both spins, and are converged to about 5%, except beside narrow peaks and in dips. Those at the Fermi level are averaged over about 0.1 eV, so beside a steep edge they take in its tail.", "The rest of the states lies in shells that aren't named, such as most elements' outer s, or in no orbital, as between the atoms. Most metals' empty p shells aren't projected on, so their neighbours' counts and shares take in part of that weight.", "The d shells of Y and Sc are wide enough to take in part of the neighbours' states, so their weight in the filled states and at the Fermi level can be too high."], "structure": {"cell": {"a": 4.165, "b": 6.503, "c": 13.751}, "sites": [["Y", "4i", 0, 0, 0.37], ["Sc", "2b", 0, 0.5, 0.5], ["Cu", "8l", 0, 0.1898, 0.1695], ["Ge", "4g", 0, 0.3006, 0], ["Ge", "4j", 0.5, 0, 0.2134]], "relaxed_in": "r²SCAN", "starting_structure": "a calculated one from the Open Quantum Materials Database"}, "values": {"filled_shells": {"Y 4d": {"electrons_per_atom": 2.3, "centre_eV": -2.87, "lower_mark_eV": -8.2, "upper_mark_eV": -0.6}, "Sc 3d": {"electrons_per_atom": 1.8, "centre_eV": -1.93, "lower_mark_eV": -6.1, "upper_mark_eV": -0.4}, "Cu 3d": {"electrons_per_atom": 9.7, "centre_eV": -3.4, "lower_mark_eV": -4.4, "upper_mark_eV": -2.2}, "Ge 4s": {"electrons_per_atom": 1.4, "centre_eV": -9.05, "lower_mark_eV": -10.5, "upper_mark_eV": -4.3}, "Ge 4p": {"electrons_per_atom": 3.3, "centre_eV": -3.02, "lower_mark_eV": -5.7, "upper_mark_eV": -0.9}}, "states_at_the_fermi_level_per_eV_per_atom": 0.19, "mean_states_per_eV_per_atom_in_ranges_from_the_fermi_level": {"−1.5 to 0 eV": 0.5, "−0.3 to 0 eV": 0.25, "0 to 0.3 eV": 0.17, "0 to 1.5 eV": 0.28}, "shares_at_the_fermi_level_percent": {"Ge 4p": 31, "Y 4d": 27, "Sc 3d": 19, "Cu 3d": 15, "Ge 4s": 2, "the rest": 7}, "states_at_the_fermi_level_per_eV_per_atom_of_its_element": {"Y 4d": 0.28, "Sc 3d": 0.4, "Cu 3d": 0.077, "Ge 4s": 0.011, "Ge 4p": 0.16}}, "ground_state": {"method": "r²SCAN", "program": "our DFT code", "energy_above_hull_meV_per_atom": 17, "magnetic_order": "none"}, "notes_on_the_results": {"notes": ["Within 1.5 eV of the Fermi level the density of states, per eV and atom and averaged over about 0.1 eV, is highest (0.87) at −1.40 eV. Within 1.5 eV of the Fermi level it is lowest (0.16) at +0.15 eV."]}, "run_times": {"this_property": ["Our DFT code, r²SCAN single point with density of states (11 atoms, 9×9×9 k-mesh, 17×17×17 k-mesh for the density of states): 74 s on 16 vCPUs (AMD EPYC)."]}}